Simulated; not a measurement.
{"formula": "La2Co4InGe3", "space_group": "P-4m2", "property": "Bader charges", "method": {"name": "r²SCAN, with Bader's analysis of the density", "program": "our DFT code", "known_error": "In our tests on over 100 crystals, our DFT code's and VASP's mean charges of an element differed by 0.01 e in the median, and by about 0.3 e at most, in perchlorates, where our DFT code's match a calculation with all the electrons."}, "notes": ["Sites are numbered by element in the order of the structure's list, and are given only where an element's atoms differ by 0.05 e or more.", "A Bader charge is not an oxidation state: in a salt it's usually smaller, and in an alloy it also counts how the atoms share the space.", "Our own script averages the atoms' charges, and gives any maximum of the density on a bond between two like atoms of a non-metal or metalloid to those atoms.", "Electrons between the atoms, as in an electride, count as an atom's unless the density has a maximum there.", "The remaining notes are on the crystal's structure and ground state.", "r²SCAN puts the magnetic metals Cr, Fe and Co too low in energy beside many of their compounds, so one that has been made can seem unstable, most of all where that element is among its competing phases.", "r²SCAN can give a metal moments that are too large, or that the real one lacks, and can choose the wrong order."], "values": {"mean_charges_e": {"La": 1.51, "Co": -0.26, "In": -0.03, "Ge": -0.65}, "charges_of_unlike_sites_e": {"Co1": -0.19, "Co2": -0.19, "Co3": -0.33}, "mean_basin_volumes_Å3": {"La": 21.3, "Co": 15.3, "In": 20.4, "Ge": 19.9}}, "structure": {"cell": {"a": 4.195, "c": 10.456}, "sites": [["La", "2g", 0, 0.5, 0.2342], ["Co", "1a", 0, 0, 0], ["Co", "1b", 0.5, 0.5, 0], ["Co", "2g", 0, 0.5, 0.6446], ["In", "1c", 0.5, 0.5, 0.5], ["Ge", "1d", 0, 0, 0.5], ["Ge", "2g", 0, 0.5, 0.8815]], "relaxed_in": "r²SCAN", "starting_structure": "a guess, made by putting other elements into a known structure and scaling its cell"}, "ground_state": {"method": "r²SCAN", "program": "our DFT code", "energy_above_hull_meV_per_atom": 137, "magnetic_order": "ferrimagnetic"}, "notes_on_the_results": {"notes": ["The remaining notes are on the crystal's structure and ground state.", "Its opposed Co moments are equal, as in an antiferromagnet, and it counts as ferrimagnetic only because no symmetry relates their sites."]}, "run_times": {"this_property": ["Our DFT code, r²SCAN single point with Bader charges (10 atoms, 576 k-points, spin-polarised): 2.1 min on 16 vCPUs (AMD EPYC)."]}}